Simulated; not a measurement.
{"formula": "BaSc2Sb2O", "space_group": "P4/mmm", "property": "relaxed structure and formation energy", "method": {"name": "r²SCAN+rVV10", "program": "dft"}, "notes": ["A learned potential took the relaxation's first steps, and DFT finished it. No distortion of lower symmetry was looked for, except any that an order of spins or orbitals brings, so the crystal may be unstable against one.", "The values with spin–orbit coupling rest on a further run, with no atom moved. All the others leave it out.", "The hull is built from a list of measured and predicted phases of these elements, in the same method. Most of those were relaxed by a learned potential and then loosely by DFT, which in a few left the potential's cell as it was.", "In our tests the cohesive energies of 22 transition metals missed by 0.4 eV per atom on average, and a compound carries its elements' errors in proportion.", "The states at the Fermi level are averaged over about 0.1 eV.", "Our list of phases has no other structure of this formula, so none was compared."], "values": {"formation_energy_eV_per_atom": -1.937, "energy_above_hull_meV_per_atom": 20, "cohesive_energy_eV_per_atom": 5.12, "band_gap_eV": 0.0, "states_at_fermi_level_per_eV_per_atom": 0.15, "unenhanced_sommerfeld_coefficient_mJ_per_K2_per_mol_of_atoms": 0.35, "density_g_per_cm3": 5.44, "volume_Å3_per_atom": 24.78, "magnetic_order": "none", "formation_energy_with_spin_orbit_eV_per_atom": -1.938, "band_gap_with_spin_orbit_eV": 0.0, "states_at_fermi_level_with_spin_orbit_per_eV_per_atom": 0.15, "dimensions_of_bonding": 3, "is_polar": false, "nearest_neighbours_Å": {"Sc–O": 2.18, "Sc–Sb": 2.97, "Ba–Sb": 3.62}, "neighbours": {"Ba": "8 Sb at 3.62 Å", "Sc": "2 O at 2.18 Å (180° apart), 4 Sb at 2.97 Å and 4 Sc at 3.08 Å", "Sb": "4 Sc at 2.97 Å and 4 Ba at 3.62 Å", "O": "4 Sc at 2.18 Å [OSc₄ square]"}, "shortest_distances_of_other_pairs_Å": {"Sb–Sb": 3.77}, "lowest_mixture_of_other_formulas": [{"formula": "Ba3ScSb3", "space_group": "P2_1/c", "share_of_atoms": 0.389, "formation_energy_eV_per_atom": -1.267, "structure_is_from": "Alexandria"}, {"formula": "ScSb", "space_group": "Fm-3m", "share_of_atoms": 0.333, "formation_energy_eV_per_atom": -1.13, "structure_is_from": "the Materials Project"}, {"formula": "Sc2O3", "space_group": "Ia-3", "share_of_atoms": 0.278, "formation_energy_eV_per_atom": -3.914, "structure_is_from": "the Materials Project"}], "energy_above_that_mixture_meV_per_atom": 20}, "structure": {"cell": {"a": 4.361, "c": 7.816}, "sites": [["Ba", "1a", 0, 0, 0], ["Sc", "2e", 0, 0.5, 0.5], ["Sb", "2h", 0.5, 0.5, 0.2415], ["O", "1b", 0, 0, 0.5]], "relaxed_in": "r²SCAN+rVV10", "before_relaxation": {"source": "a calculated one from the Alexandria database", "space_group": "P4/mmm", "cell": {"a": 4.4, "c": 7.861}, "sites": [["Ba", "1a", 0, 0, 0], ["Sc", "2e", 0, 0.5, 0.5], ["Sb", "2h", 0.5, 0.5, 0.2404], ["O", "1b", 0, 0, 0.5]]}}, "notes_on_the_results": {"notes": ["The formation energy is relative to bcc Ba, hcp Sc (ferromagnetic in r²SCAN+rVV10, unlike the real metal; the moments lower that metal by about 40 meV per Sc atom), rhombohedral Sb and O₂ molecules.", "No lower state came from starting with parallel spins.", "It has no gap, as the valence and conduction bands overlap, by at least 0.53 eV.", "With spin–orbit coupling it has no gap, as the valence and conduction bands overlap by at least 0.52 eV. Without it there is none, as they overlap by at least 0.53 eV. The two overlaps come from different k-points, so a change in them needn't all be the coupling's."], "on_the_method": {"known_error": "On compounds with a large volume per atom in our tests, it missed measured formation enthalpies by 0.06 eV per atom and volumes by 1.7% on average. Its competing phases and elements may have used any of our builds. Put on one zero, their energies agreed within 0.13 meV per atom in nine of ten, but about one magnetic run in fifty ended in another state."}}, "run_times": {"relaxation_and_ground_state": ["The learned potential PET-MAD, first guess at the structure, which DFT may not use (6 atoms): 19 s on 4 vCPUs (AMD EPYC).", "r²SCAN+rVV10 single point, 5 runs (6 atoms): from 7 s (192 k-points, light settings) to 12 s (576 k-points) on 4 vCPUs (AMD EPYC), summing to 47 s.", "r²SCAN+rVV10 relaxation (6 atoms, 294 k-points, 6 steps): 20 s on 4 vCPUs (AMD EPYC).", "r²SCAN+rVV10 single point with band energies, 2 runs (6 atoms, 294 k-points): 5 s (bands at 160 k-points) and 10 s (bands at 470 k-points) on 16 vCPUs (AMD EPYC).", "r²SCAN+rVV10 single point with band energies, 2 runs (6 atoms, 294 k-points): 9 s (bands at 23 k-points) and 10 s (bands at 16 k-points) on 4 vCPUs (AMD EPYC).", "r²SCAN+rVV10 single point with density of states (6 atoms, 128 k-points, 1,024-point k-mesh for the density of states): 15 s on 4 vCPUs (AMD EPYC).", "r²SCAN+rVV10+SOC single point with density of states (6 atoms, 128 k-points, 1,024-point k-mesh for the density of states): 14 s on 16 vCPUs (AMD EPYC).", "r²SCAN+rVV10+SOC single point with band energies (6 atoms, 128 k-points, bands at 14 k-points): 7 s on 16 vCPUs (AMD EPYC).", "Together these used 18 vCPU-minutes."]}}